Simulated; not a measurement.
{"formula": "LaVO4", "space_group": "P2_1/c", "property": "orbital make-up of the electronic states", "method": {"name": "r²SCAN, with Löwdin's projections of the states", "program": "our DFT code", "known_error": "In our tests on 61 crystals, our DFT code and VASP agreed within 0.05 eV on a centre and 1 point on a share nine times in ten, but another choice of orbitals often changes a share by 10 to 60% of itself, and typically moves a centre by 0.1 eV, or by 0.3 for an early metal's d and 0.7 for a metal's p."}, "notes": ["Our DFT code projects the states on free atoms' orbitals, made orthogonal by Löwdin's method, and our own script averages over energy, so counts and shares are approximate.", "A shell's centre is the mean energy of the middle 80% of its filled states, over all its element's atoms, and its marks are the means around their 10% and 90% points. Its count includes its share of the bonds, so a formally empty shell has one too.", "What a shell has below the lowest energy that is counted, as in the 2s bands of N, O and F, is left out, so its count can be short.", "Energies are from the valence-band top, and states are counted down to −12 eV. A shell may have gaps between its marks, so its centre is a mean and needn't be a level. Weight in a distant band can pull a mark far out, and the centre too.", "The shares of the highest filled and the lowest empty state are means over any states that are degenerate with them. Those within 0.3 eV can differ, since a flatter band nearby can outweigh that state.", "The rest of the states lies in shells that aren't named, such as most elements' outer s, or in no orbital, as between the atoms. Most metals' empty p shells aren't projected on, so their neighbours' counts and shares take in part of that weight.", "The d shell of La is wide enough to take in part of the neighbours' states, so its weight in the filled states can be too high.", "The f shell of La is empty in the free atom, so its count is mixed in from other states, and its weight in the filled states depends much on the projection.", "r²SCAN puts the empty f levels of La too low, so their share of the lowest empty states can be too high.", "The remaining notes are on the crystal's structure and ground state.", "A real form can lie above another if it is made at high pressure or temperature. DFT can also misrank two forms, as r²SCAN puts rutile above anatase, and hcp Co above bcc.", "In our tests on thirteen oxides of pentavalent V, the gap in r²SCAN was from 13% narrower than the measured one to 30% wider, and more often wider."], "caution": "The crystal's structure or ground state is in some doubt; see the notes after the results.", "values": {"filled_shells": {"La 5d": {"electrons_per_atom": 1.0, "centre_eV": -2.51, "lower_mark_eV": -3.6, "upper_mark_eV": -0.8}, "La 4f": {"electrons_per_atom": 0.2, "centre_eV": -1.54, "lower_mark_eV": -3.0, "upper_mark_eV": -0.5}, "V 3d": {"electrons_per_atom": 2.9, "centre_eV": -2.91, "lower_mark_eV": -3.6, "upper_mark_eV": -1.8}, "O 2p": {"electrons_per_atom": 4.7, "centre_eV": -1.84, "lower_mark_eV": -3.4, "upper_mark_eV": -0.4}}, "shares_within_0.3_eV_of_the_valence_band_top_percent": {"O 2p": 96, "La 5d": 1, "La 4f": 1, "V 3d": 1, "the rest": 1}, "shares_within_0.3_eV_of_the_conduction_band_bottom_percent": {"V 3d": 67, "O 2p": 21, "La 5d": 5, "La 4f": 4, "the rest": 3}, "shares_of_the_highest_filled_state_percent": {"O 2p": 97, "La 4f": 1, "V 3d": 1, "the rest": 2}, "shares_of_the_lowest_empty_state_percent": {"V 3d": 69, "O 2p": 17, "La 5d": 9, "La 4f": 3, "the rest": 2}}, "structure": {"cell": {"a": 6.723, "b": 7.29, "c": 8.399, "beta": 125.72}, "sites": [["La", "4e", 0.1756, 0.1564, 0.2781], ["V", "4e", 0.3137, 0.6649, 0.1988], ["O", "4e", 0.1115, 0.6562, 0.6141], ["O", "4e", 0.1815, 0.0016, 0.7541], ["O", "4e", 0.3424, 0.6054, 0.0181], ["O", "4e", 0.3911, 0.2203, 0.1184]], "relaxed_in": "r²SCAN", "starting_structure": "a measured one from the Crystallography Open Database"}, "ground_state": {"method": "r²SCAN", "program": "our DFT code", "energy_above_hull_meV_per_atom": 10, "magnetic_order": "none"}, "notes_on_the_results": {"notes": ["The remaining notes are on the crystal's structure and ground state.", "The crystal lies 10 meV per atom above another structure of this formula, one from the Materials Project in space group I4_1/amd."]}, "run_times": {"this_property": ["Our DFT code, r²SCAN single point with density of states (24 atoms, 4×4×4 k-mesh, 576-point k-mesh for the density of states): 36 s on 16 vCPUs (AMD EPYC)."]}}